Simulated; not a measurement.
{"material": "amorphous AlPO₄", "nominal_atomic_percent": {"Al": 16.67, "O": 66.67, "P": 16.67}, "how_its_cells_were_made": "The learned potential PET-MAD-S 1.6 cooled 6 melts of about 102 atoms (starting temperature 3200 to 4300 K) at 70 to 94 K/ps, with its pressure corrected to DFT's, to 45% of their starting temperature, and then to 300 K in a few ps. VASP, in r²SCAN+rVV10 without spin, then relaxed each glass's atoms and volume at 0 K. Springs kept the hot anions from pairing. So fast a quench leaves more disorder than a real glass has, and the composition may really crystallise or unmix.", "cell": "Number 1 of 6. One cell's values scatter about the glass's.", "atoms_in_the_cell": {"Al": 17, "O": 68, "P": 17}, "structure": {"method": "A learned potential's quench, last relaxed in r²SCAN+rVV10 by our DFT code.", "cubic_cell_side_angstrom": 11.188, "positions_angstrom": {"Al": [[7.53, 5.28, 2.55], [6.01, 2.71, 10.91], [10.42, 1.43, 1.06], [1.51, 6.47, 8.54], [2.95, 4.84, 6.52], [4.36, 4.68, 9.25], [0.47, 0.22, 5.52], [4.97, 1.57, 8.71], [8.45, 4.98, 6.45], [0.17, 2.36, 9.54], [2.38, 9.79, 3.66], [7.8, 7.78, 9.37], [2.67, 8.98, 9.7], [2.51, 4.62, 2.57], [8.51, 1.24, 9.84], [10.78, 8.64, 4.42], [6.94, 10.33, 5.25]], "O": [[5.65, 2.34, 7.26], [9.24, 4.85, 2.64], [1.78, 9.7, 2.07], [9.02, 7.85, 8.17], [11.05, 3.15, 8.03], [7.05, 4.01, 6.1], [4.65, 2.98, 9.84], [10.0, 10.09, 8.05], [9.97, 0.35, 5.97], [7.71, 11.08, 3.86], [9.97, 10.03, 3.4], [9.93, 1.99, 10.59], [3.28, 1.43, 8.21], [4.54, 4.22, 5.96], [5.65, 2.13, 1.32], [2.17, 5.03, 0.87], [5.08, 5.58, 10.62], [10.8, 5.01, 0.76], [6.44, 8.83, 9.0], [0.51, 5.48, 7.38], [5.16, 1.99, 3.68], [7.36, 6.21, 9.84], [7.12, 6.46, 3.75], [2.59, 10.24, 8.49], [1.47, 9.48, 10.87], [0.39, 0.2, 0.92], [9.0, 1.1, 8.16], [1.91, 3.56, 5.85], [0.94, 9.98, 4.68], [6.86, 1.65, 9.87], [2.56, 6.43, 5.86], [3.14, 8.36, 4.34], [6.4, 10.11, 11.15], [7.09, 8.62, 4.96], [6.89, 6.14, 1.14], [0.85, 7.38, 4.22], [9.27, 7.68, 4.0], [2.5, 3.05, 3.44], [0.61, 4.79, 3.03], [1.06, 0.92, 9.28], [8.13, 6.61, 5.98], [1.05, 3.43, 10.59], [10.67, 2.86, 2.0], [8.72, 10.92, 10.76], [4.31, 4.05, 2.24], [10.29, 8.62, 6.14], [0.33, 8.02, 8.27], [2.8, 7.46, 8.98], [0.81, 5.89, 10.07], [7.06, 4.08, 11.06], [5.41, 0.09, 5.29], [6.69, 3.77, 2.92], [1.41, 0.48, 6.91], [4.32, 9.15, 10.37], [7.83, 10.59, 6.75], [8.06, 9.78, 1.77], [3.37, 1.63, 5.32], [2.93, 4.96, 8.28], [5.71, 4.73, 8.08], [2.9, 0.24, 0.52], [9.09, 0.82, 2.05], [2.9, 6.06, 3.46], [8.35, 8.48, 10.9], [9.27, 4.95, 8.06], [5.32, 11.03, 9.0], [10.02, 4.25, 5.94], [3.61, 11.09, 3.58], [0.91, 1.61, 4.58]], "P": [[2.33, 7.05, 4.47], [0.98, 4.85, 11.13], [5.73, 3.82, 6.85], [10.58, 4.45, 7.38], [5.54, 9.77, 9.8], [2.1, 2.52, 4.78], [5.41, 3.06, 2.5], [1.72, 10.56, 0.77], [2.11, 0.46, 8.26], [7.92, 9.82, 0.22], [6.57, 5.54, 10.96], [10.27, 8.53, 7.64], [7.93, 7.37, 4.66], [9.18, 11.14, 7.19], [10.62, 4.36, 2.22], [4.41, 0.85, 4.44], [8.78, 10.76, 2.84]]}}, "density": {"method": "The volume that VASP's r²SCAN+rVV10 gave after the learned potential's quench.", "known_error": "It was 4% from the measured density (root mean square) in 45 oxide glasses and dense films.", "g_per_cm3": 2.46}, "thermal_conductivity": {"method": "Calculated by the harmonic theory of Allen and Feldman, in r²SCAN+rVV10 without spin, by our plane-wave PAW DFT code. That relaxed the cell's atoms again at its volume, to 0.003 eV/Å, and found its force constants by perturbation theory, at 500 eV and Γ. They were interpolated to 4×4×4 wavevectors, with the long-ranged forces of the Born charges. A mode's diffusivity sums its couplings to the others by the heat flux, and we gave that sum's delta function a Gaussian's standard deviation of 1.5 meV, which is four spacings of the lower half of the modes. The modes have Bose–Einstein statistics, and the structure is frozen at every temperature. Anharmonicity, the long free paths of sound waves, any electrons' heat and a film's interfaces are left out.", "known_error": "It usually reads low, and it failed its check on films. For about 55 bulk oxide glasses at room temperature, it gave a median 0.8 of the measured value, and 0.65 to 1.1 for eight in ten. About a quarter of those were measured as diffusivities, which we multiplied by our own heat capacities. For 19 oxide and nitride films the median was 0.8 too, but that range was 0.5 to 1.6, and it predicted the changes between one laboratory's films no better than assuming none. In–Zn and In–Ga–Zn oxides read 0.45 to 0.75, and no oxide of Hf or Zr could be checked. Other temperatures are nearly unchecked, and the cold values can be much lower still, as Si₃N₄'s was at 100 K.", "at_300_k_w_per_m_k": 0.785, "along_x_y_and_z_at_300_k_w_per_m_k": [0.829, 0.811, 0.715], "by_temperature_w_per_m_k": {"100 K": 0.412, "150 K": 0.555, "200 K": 0.655, "250 K": 0.729, "300 K": 0.785, "400 K": 0.862, "500 K": 0.911, "600 K": 0.944}}, "dielectric_response": {"method": "Perturbation theory in r²SCAN+rVV10 by our DFT code, on a shifted 2×2×2 mesh, with the ions' part from the harmonic modes at Γ. One soft mode can dominate that part in a cell.", "known_error": "These weren't themselves checked against measurements. In 356 oxide cells both constants were a median 2% above those of a method in VASP, whose static constant erred by about 25% against measured oxides. That one was 1.6 to 1.8 times too high for five of nine films with much La or Zr, and only 0.4 to 0.6 of the four highest measured constants, those of Nb₂O₅, SrTa₂O₆, LaLuO₃ and a bismuth borate.", "electronic_dielectric_constant": 2.26, "static_dielectric_constant": 4.75, "mean_born_charges_e": {"Al": 2.82, "O": -1.57, "P": 3.45}}, "run_times": ["r²SCAN+rVV10 relaxation, perturbation theory with a field and Allen–Feldman sums in our DFT code (102 atoms): 425 s on 16 vCPUs (AMD EPYC)."]}